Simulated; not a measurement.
{"formula": "Sn3Te2Se", "space_group": "C2/c", "property": "Mössbauer parameters", "of": {"nucleus": "119Sn"}, "method": {"name": "r²SCAN+rVV10", "program": "dft", "known_error": "These runs use's own PAW data, which differ from the ground state's."}, "notes": ["The parameters are for atoms at rest. Velocities are for the γ ray of 23.87 keV. The splitting has the sign of eQVzz, for the excited level's tabulated quadrupole moment Q of −132 mb (Stone, IAEA, INDC(NDS)-0833, 2021). A site's number counts its element's sites in the structure's order.", "The isomer shift is against CaSnO₃ or SnO₂, from the density at the nucleus by a straight line that is fitted to the measured shifts of 27 sites. How well it ranks similar crystals hasn't been tested.", "Spin–orbit coupling is left out, which can move the gradients at and beside Sn and Te. In our tests it moved some heavy elements' by next to nothing, and Bi's in Bi₂Se₃ by over half."], "caution": "The crystal's structure or ground state is in some doubt; see the notes after the results.", "values": {"sites": {"Sn1": {"isomer_shift_mm_per_s": 3.54, "quadrupole_splitting_mm_per_s": -0.58, "Vzz_1e21_V_per_m2": 6.99, "asymmetry": 0.16, "Vzz_axis": "towards a neighbouring Se"}, "Sn2": {"isomer_shift_mm_per_s": 3.56, "quadrupole_splitting_mm_per_s": 0.29, "Vzz_1e21_V_per_m2": -3.48, "asymmetry": 0.26, "Vzz_axis": "towards a neighbouring Te"}}, "mean_isomer_shift_mm_per_s": 3.55}, "structure": {"cell": {"a": 7.583, "b": 13.255, "c": 7.619, "beta": 109.68}, "sites": [["Sn", "4c", 0.25, 0.25, 0], ["Sn", "8f", 0.2346, 0.079, 0.5027], ["Te", "4e", 0, 0.2575, 0.25], ["Te", "4e", 0, 0.582, 0.25], ["Se", "4e", 0, 0.9101, 0.25]], "relaxed_in": "r²SCAN+rVV10", "starting_structure": "a calculated one from the Alexandria database"}, "ground_state": {"method": "r²SCAN+rVV10", "program": "dft", "energy_above_hull_meV_per_atom": 29, "magnetic_order": "none"}, "notes_on_the_results": {"notes": ["By Löwdin's projections in the DFT code, Sn1's valence shell holds 1.87 s and 1.91 p electrons, of which the p orbital along the axis of Vzz holds 0.58 electrons, and the two across it 0.66 each on average; Sn2's valence shell holds 1.88 s and 1.89 p electrons, of which the p orbital along the axis of Vzz holds 0.66 electrons, and the two across it 0.62 each on average. These counts move charge from anions to cations, so they compare only between sites with like neighbours, and to about 0.03 electron. In our tests an imbalance of under 0.2 electron followed the gradient poorly. In a few test crystals an s electron was worth about +3.6 mm/s of shift, and a p electron −0.4.", "The remaining notes are on the crystal's structure and ground state.", "Another structure of this formula, one from the Materials Project in space group P-3m1, lies 9 meV per atom below the crystal.", "The ground state's bands, in r²SCAN+rVV10, touch or overlap only slightly, and that functional can close a real gap."]}, "run_times": {"this_property": ["r²SCAN+rVV10 single point with electric field gradients (12 atoms, 576 k-points): 54 s on 16 vCPUs (Intel Xeon).", "r²SCAN+rVV10 single point with electric field gradients on a coarser k-mesh as a check (12 atoms, 294 k-points): 2.3 min on 4 vCPUs (Intel Xeon).", "r²SCAN+rVV10 single point (12 atoms, 5×5×5 k-mesh): 16 s on 16 vCPUs (AMD EPYC).", "Together these used 28 vCPU-minutes."]}}